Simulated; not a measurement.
{"formula": "Sr3Ir2Ga4", "space_group": "C2/m", "property": "optical response and colour of a metal", "method": {"name": "r²SCAN", "program": "dft", "known_error": "In our tests on 21 metals, its reflectance near 633 nm missed the measured one by 4 percentage points in the median, but by 19 to 28 in copper, TiN and AuAl₂, and in an earlier test by 38 in VN."}, "notes": ["The spectrum is that of independent particles, without local fields or spin–orbit coupling. The free electrons' damping isn't calculated, but taken as 0.1 eV. The transitions between bands are smeared by 0.1 eV, and their lifetimes, which would smooth peaks and dips, are left out.", "A reflectance is a flat surface's at normal incidence, and the colour is that of its mirror reflection in daylight. They and ε are means over polarisations. The film is free-standing and has that mean ε, and the sunlight is AM1.5G. The sphere is far smaller than the wavelength, and a value for a range is a mean over photon energy. The dip is the lowest clear local minimum from 390 to 750 nm, and its place is only rough.", "The lowest plasmon is taken as the first energy at which ε₁ rises through zero with an ε₂ under 2, or under 5 if that zero is sharp. The strongest peak of energy loss can lie far higher. Over 8 eV ε₁ often grazes zero, so the plasmon can be many eV wide, and another zero could have counted. Its energy hasn't been tested against measurement."], "values": {"unscreened_plasma_energy_of_free_electrons_eV": 2.71, "least_unscreened_plasma_energy_over_polarisations_eV": 1.66, "polarisation_of_plasmon_and_onset": "in the direction in which the crystal conducts best", "lowest_plasmon_eV": 11.9, "interband_onset_eV": null, "reflectance_percent": {"450 nm": 47, "550 nm": 52, "633 nm": 52, "650 nm": 51}, "permittivity_at_633_nm": {"ε1": -0.04, "ε2": 18}, "dip_in_reflectance": {"wavelength_nm": 700, "reflectance_percent": 49}, "interband_ε2": {"0.5 eV": 55, "0.75 eV": 33, "1 eV": 28, "1.25 eV": 23, "1.5 eV": 19, "2 eV": 18, "3 eV": 9.9, "5 eV": 4.5}, "plasmonic_quality_−ε1/ε2_at_633_nm": 0.0, "colour_CIELAB": {"L*": 77, "a*": 0, "b*": 5, "C*": 5}, "sunlight_absorbed_by_an_opaque_piece_percent": 47, "daylight_through_a_10_nm_film_percent": 30, "width_of_hyperbolic_range_eV": 0.0, "absorption_of_a_small_sphere_in_water_um2_per_um3": {"400 to 700 nm": 19, "700 to 1350 nm": 6.5}, "mean_interband_ε2_from_800_to_2500_nm": 29}, "structure": {"cell": {"a": 11.56, "b": 4.434, "c": 8.69, "beta": 106.69}, "sites": [["Sr", "2a", 0, 0, 0], ["Sr", "4i", 0.3897, 0, 0.3113], ["Ir", "4i", 0.3108, 0, 0.6591], ["Ga", "4i", 0.1282, 0, 0.4112], ["Ga", "4i", 0.2729, 0, 0.9243]], "relaxed_in": "r²SCAN", "starting_structure": "a calculated one from the Alexandria database"}, "ground_state": {"method": "r²SCAN", "program": "dft", "energy_above_hull_meV_per_atom": 55, "magnetic_order": "none"}, "notes_on_the_results": {"notes": ["The free electrons' plasma energy is 2.71 eV (3.1 at 5° from c, 3.1 along b and 1.7 nearly perpendicular to the bc plane). The plasmon is given for light polarised in the direction in which the crystal conducts best. That polarisation's ε₁ first rises through zero at 1.42 eV, but with an ε₂ of 21 that is too damped to count as a plasmon. The lowest zero that is sharp, or has little loss, is the plasmon at 11.90 eV.", "For light polarised in the direction in which the crystal conducts best, the ε₂ of the transitions between bands is already over 1 at 0.3 eV, the lowest energy that is looked at, so no onset is given. A clear window, in which it stays under 1 just above the plasmon, is looked for only where the plasmon lies under 5 eV.", "At 633 nm, by axis, ε is −5.1 + 21i along b, −3.4 + 19i at 23° from c and 8.4 + 14i at 40° from a. Depending on the polarisation, the reflectance runs from 42 to 59%, a contrast of 18 points by the unrounded values.", "The absorption of a small sphere of it in water has no strong, clear peak between 0.5 and 5 eV, but rises to 87 μm² per μm³ by 5 eV. The sphere's plasmon needs ε₁ near −3.5 and a small ε₂.", "From 0.3 eV, the lowest energy that is looked at, to 6.74 eV, ε₁ is negative for one polarisation and positive for another, and that is the widest of several such stretches. But to count as hyperbolic it has to be larger in size than ε₂ in both, and no such range is 0.05 eV wide. Within that stretch it comes nearest at 3.70 eV, where ε is −2.5 + 5.2i perpendicular to the ab plane and 2.7 + 5.9i along a."]}, "run_times": {"this_property": ["r²SCAN single point with independent-particle optics (9 atoms, 288 k-points, 144 bands, k·p interpolation between the k-points): 84 s on 4 vCPUs (AMD EPYC)."]}}